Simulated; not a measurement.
{"formula": "LaInS3", "space_group": "Pnma", "property": "point defect", "of": {"defect": "interstitial H"}, "method": {"name": "HSE06 supercell at one k-point, with the atoms held where r²SCAN left them after a search in PBEsol, and corrected for its size", "program": "VASP 6.6.1, with our DFT code for the band gap and the permittivities, and pydefect 0.10.1 for the correction", "known_error": "Hydrogen's levels were 0.09 eV from measured ones on average in eight semiconductors."}, "notes": ["Charges from +1 to −1 were calculated, in a supercell of 80 atoms whose images lie 11.4 Å apart. There, at one mean-value k-point, away from Γ, VASP relaxed eleven defect structures with PBEsol, and then, with r²SCAN, the best at each charge that the defect held. A relaxation stops, often at its first step in the second functional, once it is predicted to gain under 4 meV more in the first or 8 meV in the second, and that gain is counted. One that runs out of steps may have up to 50 meV left. The size correction (after Kumagai and Oba) uses a static permittivity of 24 to 25 by axis.", "Only its likeliest places were calculated, so a lower one may have been missed. Only the nearest neighbours are listed, so longer bonds may be left out.", "The remaining notes are on the crystal's structure and ground state.", "The gap in r²SCAN is typically 20 to 30% too narrow, by our tests."], "caution": "Some of these results are doubtful; see the notes after them.", "structure": {"cell": {"a": 8.061, "b": 4.034, "c": 13.656}, "sites": [["La", "4c", 0.0942, 0.25, 0.1692], ["In", "4c", 0.3387, 0.25, 0.9414], ["S", "4c", 0.1824, 0.25, 0.783], ["S", "4c", 0.3491, 0.25, 0.5118], ["S", "4c", 0.4756, 0.25, 0.1151]], "relaxed_in": "r²SCAN", "starting_structure": "a calculated one from the Open Quantum Materials Database"}, "values": {"host_band_gap_eV": 1.79, "stable_charges": [1, -1], "transition_levels": [{"charges": "+1/-1", "above_valence_band_eV": 1.68, "below_conduction_band_eV": 0.11}]}, "ground_state": {"method": "r²SCAN", "program": "our DFT code", "energy_above_hull_meV_per_atom": 20, "magnetic_order": "none"}, "notes_on_the_results": {"notes": ["VASP then ran HSE06 on three of the defect's structures and on the perfect cell, with the atoms held. Those are the states that were stable in r²SCAN or might become so, and the hybrid hasn't tested any other charge. The valence-band top is the perfect cell's highest level, moved by r²SCAN's step from its k-point to the true top, and the gap of 1.8 eV is HSE06's by our DFT code.", "As the Fermi level rises through the gap, the defect's charge goes from +1 to −1. (+1/−1) lies 1.68 eV above the valence-band top and 0.11 eV below the conduction-band bottom. It takes more than one electron at once (negative U), and there the charge 0 lies 0.10 eV higher by a hydrogen-like estimate.", "Counting from the valence-band top, the study from r²SCAN's energies, in the same gap, has (+1/−1) at 1.63 eV.", "At a charge of +1, it has 1 S at 1.37 Å. At a charge of −1, it has 2 La at 2.06 Å and 2 S at 2.46 Å.", "Much of the conduction-band bottom lies on La, whose 4f levels r²SCAN misplaces, so the defect's levels are less sure than usual.", "The level (+1/−1) lies so near the conduction-band bottom that the charge −1 may not be stable."]}, "run_times": {"this_property": ["Our DFT code, r²SCAN single point (20 atoms, 24 k-points): 8 s on 4 vCPUs (AMD EPYC 9R45).", "Our DFT code, HSE06 single point with band energies (20 atoms, 32 k-points, bands at 2 k-points): 3.7 min on 32 vCPUs (Intel Xeon).", "Our DFT code, r²SCAN single point with band energies (20 atoms, 48 k-points, bands at 4 k-points): 32 s on 4 vCPUs (Intel Xeon Platinum 8488C).", "Our DFT code, r²SCAN DFPT Γ-point phonons, permittivity and Born charges with their ground state (20 atoms, 36 k-points, further k-points of its own for the field's response): 98 s on 16 vCPUs (AMD EPYC).", "pydefect, finite-size charge corrections, 15 runs: 2 to 3 s each on 4 vCPUs, summing to 38 s.", "Its runs, timed or not, include those on the perfect crystal, and the semilocal search for the defect's structures."]}}